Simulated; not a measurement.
{"formula": "CuAg2Zn6", "space_group": "C2/c", "property": "orbital make-up of the electronic states", "method": {"name": "r²SCAN, with Löwdin's projections of the states", "program": "our DFT code", "known_error": "In our tests on 61 crystals, our DFT code and VASP agreed within 0.05 eV on a centre and 1 point on a share nine times in ten, but another choice of orbitals often changes a share by 10 to 60% of itself, and typically moves a centre by 0.1 eV, or by 0.3 for an early metal's d and 0.7 for a metal's p."}, "notes": ["Our DFT code projects the states on free atoms' orbitals, made orthogonal by Löwdin's method, and our own script averages over energy, so counts and shares are approximate.", "A shell's centre is the mean energy of the middle 80% of its filled states, over all its element's atoms, and its marks are the means around their 10% and 90% points. Its count includes its share of the bonds, so a formally empty shell has one too.", "In our tests against measurement (in arXiv:1505.05245 and arXiv:2007.11150), r²SCAN put the d states of Zn and Cd 1.6 to 3.2 eV too high.", "Energies are from the Fermi level, and states are counted down to −12 eV, or −17 for Zn 3d. A shell may have gaps between its marks, so its centre is a mean and needn't be a level. Weight in a distant band can pull a mark far out, and the centre too.", "Densities of states are of both spins, and are converged to about 5%, except beside narrow peaks and in dips. Those at the Fermi level are averaged over about 0.1 eV, so beside a steep edge they take in its tail."], "caution": "Some of these results are doubtful; see the notes after them.", "values": {"filled_shells": {"Cu 3d": {"electrons_per_atom": 9.8, "centre_eV": -3.26, "lower_mark_eV": -4.2, "upper_mark_eV": -2.3}, "Ag 4d": {"electrons_per_atom": 9.9, "centre_eV": -5.38, "lower_mark_eV": -6.8, "upper_mark_eV": -4.2}, "Zn 3d": {"electrons_per_atom": 10.0, "centre_eV": -7.77, "lower_mark_eV": -8.3, "upper_mark_eV": -7.1}}, "states_at_the_fermi_level_per_eV_per_atom": 0.21, "mean_states_per_eV_per_atom_in_ranges_from_the_fermi_level": {"−1.5 to 0 eV": 0.28, "−0.3 to 0 eV": 0.23, "0 to 0.3 eV": 0.22, "0 to 1.5 eV": 0.21}, "shares_at_the_fermi_level_percent": {"Ag 4d": 3, "Cu 3d": 3, "Zn 3d": 1, "the rest": 93}, "states_at_the_fermi_level_per_eV_per_atom_of_its_element": {"Cu 3d": 0.055, "Ag 4d": 0.028, "Zn 3d": 0.004}}, "structure": {"cell": {"a": 11.137, "b": 10.411, "c": 4.699, "beta": 99.88}, "sites": [["Cu", "4e", 0, 0.0424, 0.25], ["Ag", "8f", 0.1093, 0.4248, 0.9896], ["Zn", "8f", 0.0886, 0.2854, 0.4995], ["Zn", "8f", 0.1527, 0.1763, 0.0427], ["Zn", "8f", 0.1959, 0.0685, 0.5801]], "relaxed_in": "r²SCAN", "starting_structure": "a calculated one from the Alexandria database"}, "ground_state": {"method": "r²SCAN", "program": "our DFT code", "energy_above_hull_meV_per_atom": 68, "magnetic_order": "none"}, "notes_on_the_results": {"notes": ["Within 1.5 eV of the Fermi level the density of states, per eV and atom and averaged over about 0.1 eV, is highest (0.31) at the lower end of that range. Within 1.5 eV of the Fermi level it is lowest (0.20) at +1.15 eV.", "The rest of the states lies in shells that aren't named, such as most elements' outer s, or in no orbital, as between the atoms. At the Fermi level it is so large that the named shells are a poor description. Most metals' empty p shells aren't projected on, so their neighbours' counts and shares take in part of that weight."]}, "run_times": {"this_property": ["Our DFT code, r²SCAN single point with density of states (18 atoms, 200 k-points, 1,134-point k-mesh for the density of states): 2.3 min on 16 vCPUs (Intel Xeon)."]}}